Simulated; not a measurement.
{"formula": "TlV5Se8", "space_group": "Cm", "property": "magnetic ground state among collinear orders", "method": {"name": "r²SCAN", "program": "dft", "known_error": "On insulators without a U in our tests, it told rightly whether a magnet has a net moment or is an antiferromagnet in 124 of 135, missed measured ordered moments by 0.4 μB on average, and gave an order to 9 of 22 that really have none. Its competing phases and elements may have used one too. Put on one zero, their energies agreed within 0.13 meV per atom in nine of ten, but about one magnetic run in fifty ended in another state."}, "notes": ["The moments are spins alone, and a site's is that within a sphere whose radius is about 0.4 of its atom's shortest bond.", "A label such as V3 counts that element's sites, in the structure's order.", "The values with spin–orbit coupling rest on a further run, with no atom moved and the spins started along c. All the others leave it out."], "caution": "Some of these results are doubtful; see the notes after them.", "values": {"magnetic_order": "ferromagnetic", "kind_of_order_is_decided_in_this_method": false, "net_moment_μB_per_formula_unit": 10.0, "magnetisation_T": 0.39, "site_moments_μB": {"V3": 1.8, "V5": 1.89, "V1": 1.87, "V4": 1.8, "V2": 1.89, "Se8": -0.11, "Se1": -0.09, "Se7": -0.09, "Se2": -0.08, "Se6": -0.12, "Se3": -0.13, "Se5": -0.09, "Se4": -0.12}, "with_spin_orbit": {"sizes_of_spin_moments_μB": {"V": 1.85}, "net_spin_moment_μB_per_formula_unit": 10.0}, "without_it_on_the_same_k_points": {"sizes_of_spin_moments_μB": {"V": 1.85}, "net_spin_moment_μB_per_formula_unit": 10.0}, "list_of_orders": [{"order": "spins opposed in all of the V–V pairs at 3.21 Å, all at 4.07 Å, all at 4.77 Å and all at 4.89 Å", "energy_meV_per_magnetic_atom": -1.5}, {"order": "spins opposed in all of the V–V pairs at 3.21 Å, none at 4.07 Å, all at 4.77 Å and all at 4.89 Å", "energy_meV_per_magnetic_atom": -0.6}, {"order": "parallel spins", "energy_meV_per_magnetic_atom": 0}, {"order": "spins opposed in half of the V–V pairs at 3.21 Å, all at 4.07 Å, all at 4.77 Å and half at 4.89 Å", "energy_meV_per_magnetic_atom": 11.4}]}, "structure": {"cell": {"a": 18.847, "b": 3.663, "c": 8.948, "beta": 105.18}, "sites": [["Tl", "2a", 0, 0, 0], ["V", "2a", 0.1489, 0, 0.4674], ["V", "2a", 0.2003, 0, 0.8307], ["V", "2a", 0.4818, 0, 0.4924], ["V", "2a", 0.7762, 0, 0.1293], ["V", "2a", 0.8431, 0, 0.5043], ["Se", "2a", 0.0646, 0, 0.6443], ["Se", "2a", 0.2543, 0, 0.3269], ["Se", "2a", 0.3263, 0, 0.9931], ["Se", "2a", 0.4067, 0, 0.6799], ["Se", "2a", 0.5727, 0, 0.3102], ["Se", "2a", 0.6512, 0, 0.9732], ["Se", "2a", 0.7325, 0, 0.6436], ["Se", "2a", 0.9154, 0, 0.3141]], "relaxed_in": "r²SCAN", "starting_structure": "a measured one from the Crystallography Open Database"}, "ground_state": {"method": "r²SCAN", "program": "dft", "energy_above_hull_meV_per_atom": 4}, "notes_on_the_results": {"notes": ["By their coarse meshes of k-points, the list's energies can be several meV off.", "Its volume ends 8% larger than in the measured structure from which it began, which is beyond the usual error.", "The crystal's relaxation began in space group C2/m with 14 atoms in the primitive cell, and didn't keep that symmetry.", "The magnetic order is undecided, since an order that lay near or below parallel spins in rougher runs has no final run on this structure. The values are for the lowest that has one.", "This is the lowest state found from 33 collinear starts. The list's distances and energies, per V, are from rougher runs with fewer k-points, on the structure to which parallel spins first relaxed. With the two compared states relaxed and with the full k-points, the best other state lies 3.4 meV per V higher. The list leaves out further states, from +15.0 up.", "Parallel spins gain 18.6 meV per V by a distortion that changes the crystal's symmetry, to which an opposed order led.", "Another order, which lay 1.5 meV per V below parallel spins in the rougher runs, has no final run on this state's structure. So their lead may be smaller.", "Calculated moments can open a gap as narrow as this crystal's in one that is really a metal, as r²SCAN's do in TaSe₂, though a real gap may also be wider."]}}